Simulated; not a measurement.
{"formula": "Cs6RbOBr", "space_group": "P312", "property": "band gap", "method": {"name": "HSE06, without phonons or spin–orbit coupling", "program": "dft", "known_error": "In our tests HSE06 left no gap in two magnets that are measured to have one of about 1 eV or more."}, "notes": ["The calculation keeps the crystal's symmetry, so it could miss a gap that needs orbitals or charges to order, or atoms to pair.", "The remaining notes are on the crystal's structure and ground state.", "r²SCAN+rVV10 can give a metal moments that are too large, or that the real one lacks, and can choose the wrong order."], "caution": "Some of these results are doubtful; see the notes after them.", "structure": {"cell": {"a": 9.001, "c": 9.224}, "sites": [["Cs", "6l", 0.054, 0.4284, 0.3125], ["Rb", "1a", 0, 0, 0], ["O", "1d", "1/3", "2/3", 0.5], ["Br", "1f", "2/3", "1/3", 0.5]], "relaxed_in": "r²SCAN+rVV10", "starting_structure": "a calculated one from the Alexandria database"}, "values": {"band_gap_eV": 0.0}, "ground_state": {"method": "r²SCAN+rVV10", "program": "dft", "energy_above_hull_meV_per_atom": 63, "band_gap_eV": 0.0, "magnetic_order": "ferromagnetic", "kind_of_order_is_decided_in_this_method": false}, "notes_on_the_results": {"notes": ["It isn't counted as a half-metal in HSE06: the minority spin has a gap of 0.26 eV, but the Fermi level lies at or beyond its upper edge.", "HSE06's run for the gap ends with other moments than the ground state's: the net moment per formula unit goes from 0.34 to 1.60 μB.", "The remaining notes are on the crystal's structure and ground state.", "The magnetic order is undecided, since a rougher run with opposed spins, which are slight within the atomic spheres, ended near or below parallel spins and wasn't followed up.", "A distortion to a lower symmetry strains the crystal by up to 2.1% and shifts atoms by up to 0.08 Å, which is averaged out in the structure that is given."]}, "run_times": {"this_property": ["HSE06 single point with band energies (9 atoms, 3×3×3 k-mesh, bands at 9 k-points, spin-polarised): 62 s on 32 vCPUs (Intel Xeon)."]}}